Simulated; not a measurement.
{"formula": "SrNi4Au8", "space_group": "I4/mmm", "property": "electric field gradients and quadrupole couplings", "method": {"name": "r²SCAN", "program": "dft", "known_error": "These runs use the DFT code's usual PAW data, as the ground state did."}, "notes": ["The gradients are for atoms at rest. Vzz is the tensor's principal value of largest size. A coupling is the size of eQVzz/h, for the isotope's tabulated quadrupole moment Q (Stone, IAEA, INDC(NDS)-0833, 2021). A site's number counts its element's sites in the structure's order.", "Spin–orbit coupling is left out, which can move the gradients at and beside Au. In our tests it moved some heavy elements' by next to nothing, and Bi's in Bi₂Se₃ by over half."], "caution": "Some of these results are doubtful; see the notes after them.", "values": {"sites": {"Sr": {"Vzz_1e21_V_per_m2": 1.24, "asymmetry": 0.13, "isotope": "87Sr", "quadrupole_coupling_size_MHz": 9.12, "highest_NQR_line_MHz": 1.52}, "Ni": {"Vzz_1e21_V_per_m2": null}, "Au1": {"Vzz_1e21_V_per_m2": 15.2, "asymmetry": 0.72, "Vzz_axis": "at right angles to c (towards a neighbouring Au)", "isotope": "197Au", "quadrupole_coupling_size_MHz": 201, "highest_NQR_line_MHz": 109}, "Au2": {"Vzz_1e21_V_per_m2": -18.4, "asymmetry": 0.23, "Vzz_axis": "at right angles to c", "isotope": "197Au", "quadrupole_coupling_size_MHz": 243, "highest_NQR_line_MHz": 123}}}, "structure": {"cell": {"a": 9.103, "c": 5.231}, "sites": [["Sr", "2a", 0, 0, 0], ["Ni", "8f", 0.25, 0.25, 0.25], ["Au", "8i", 0.3381, 0, 0], ["Au", "8j", 0.2773, 0.5, 0]], "relaxed_in": "r²SCAN", "starting_structure": "a guess, made by putting other elements into a known structure and scaling its cell"}, "ground_state": {"method": "r²SCAN", "program": "dft", "energy_above_hull_meV_per_atom": 72, "magnetic_order": "antiferromagnetic"}, "notes_on_the_results": {"notes": ["In 10²¹ V/m², Vzz comes out as −7.53 (asymmetry 0.84) at Ni. That isn't given as a value, since it changes much with the k-points.", "At Au2, a coarser mesh of k-points changes the gradient by 8%.", "By Löwdin's projections in the DFT code, Au1's d orbitals hold 9.75 electrons, and dxy + dx²−y² − (dxz + dyz)/2 − dz² is −0.02, with z along the axis of Vzz; Au2's d orbitals hold 9.71 electrons, and dxy + dx²−y² − (dxz + dyz)/2 − dz² is +0.03, with z along the axis of Vzz. These counts move charge from anions to cations, so they compare only between sites with like neighbours, and to about 0.03 electron. A positive imbalance makes Vzz more positive, but uneven p orbitals, which aren't counted, often outweigh it.", "The gradient at Au1 and Au2 is less sure than the known error says. Those of linear gold(I) were 11 to 38% too small, and those of square-planar gold(III) up to 1.9 mm/s off, most of all where the measured one is near zero.", "At Sr, a coarser mesh of k-points may change the gradient by up to a quarter, or by 0.04 × 10²¹ V/m² where it is small.", "The gradients are those of the magnetic state, whose order, uneven filling of the orbitals or slight distortion can give a site a gradient or an asymmetry that the structure's symmetry forbids. Where it makes a site's atoms differ, the largest is given. Vzz runs from +14.1 to +15.2 at Au1 and from −18.4 to −16.7 at Au2. An NQR line leaves out the hyperfine field of that order, which would split it.", "Where the asymmetry is near 1, Vzz's sign and axis say little.", "The remaining notes are on the crystal's structure and ground state.", "DFT often gives a metal weak moments that the real one lacks, so this one's may not be real."]}, "run_times": {"this_property": ["r²SCAN single point with electric field gradients (26 atoms, 224 k-points, spin-polarised): 3.9 min on 16 vCPUs (Intel Xeon).", "r²SCAN single point with electric field gradients on a coarser k-mesh as a check (26 atoms, 128 k-points, spin-polarised): 2.0 min on 16 vCPUs (Intel Xeon).", "r²SCAN single point, with its SCF unconverged (26 atoms, 250 k-points, spin-polarised): 6.7 min on 16 vCPUs (Intel Xeon).", "r²SCAN single point (26 atoms, 250 k-points, spin-polarised): 10 min on 32 vCPUs (Intel Xeon).", "Together these used 8.9 vCPU-hours."]}}